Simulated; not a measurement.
{"formula": "TeS2", "space_group": "C2", "property": "electronic permittivity and Born charges", "method": {"name": "HSE06 perturbation theory, with the ions held, on the structure from r²SCAN+rVV10", "program": "dft", "known_error": "In our tests of HSE06 on 19 crystals without moments, the electronic permittivity was typically 2% from the measured one, and at worst 35% too low."}, "notes": ["The indices and the reflectance, at normal incidence, hold well below the gap and above the vibrations, and the polarisability is by Clausius and Mossotti's relation. A single permittivity is a mean over directions, and the single index and the reflectance follow from the mean electronic permittivity. The principal indices are listed lowest first, and the birefringence is their spread.", "Tensors have x along a and y in the plane of a and b, and a Born tensor is that of the atom at its site's listed position, with a row for each direction of the field.", "The structure's stability wasn't tested in HSE06.", "The values leave out spin–orbit coupling.", "The remaining notes are on the crystal's structure and ground state.", "The gap in r²SCAN+rVV10 is typically 20 to 30% too narrow, by our tests."], "caution": "Some of these results are doubtful; see the notes after them.", "values": {"electronic_permittivity": 7.91, "refractive_index": 2.81, "principal_refractive_indices": [2.371, 2.76, 3.24], "birefringence": 0.869, "reflectance_below_the_gap": 0.226, "electronic_polarisability_Å3_per_formula_unit": 13.5, "electronic_permittivity_tensor": [[5.63, 0, 0.18], [0, 7.62, 0], [0.18, 0, 10.5]], "born_charges_e": [{"site": "Te", "mean": 1.38, "tensor": [[-0.13, 0, -0.36], [0, 2.58, 0], [-1.21, 0, 1.71]]}, {"site": "S", "mean": -0.69, "tensor": [[0.07, -0.23, 0.18], [0.06, -1.29, 0.25], [0.6, 0.06, -0.85]]}]}, "structure": {"cell": {"a": 7.885, "b": 4.171, "c": 4.919, "beta": 89.94}, "sites": [["Te", "2a", 0, 0, 0], ["S", "4c", 0.097, 0.6262, 0.6438]], "relaxed_in": "r²SCAN+rVV10", "starting_structure": "a guess, made by putting other elements into another crystal's structure, and relaxing or resizing it with learned potentials"}, "ground_state": {"method": "r²SCAN+rVV10", "program": "dft", "energy_above_hull_meV_per_atom": 52, "magnetic_order": "none"}, "notes_on_the_results": {"notes": ["The field's first k-mesh was too coarse, so HSE06's response is from a finer one.", "Where the gap without exact exchange is narrow or closed, as it is here, HSE06's electronic permittivity can be far off."]}, "run_times": {"this_property": ["HSE06 single point (3 atoms, 60 k-points): 5 s on 16 vCPUs (AMD EPYC).", "HSE06 DFPT permittivity and Born charges with their ground state (3 atoms, 60 k-points): 2.9 min on 16 vCPUs (AMD EPYC).", "HSE06 DFPT permittivity and Born charges with their ground state (3 atoms, 245 k-points, 384-point k-mesh for the field's response in a reduced basis, 2,240-point k-mesh for the sum of the electric susceptibility, 3×3×3 k-mesh for the exact exchange in that response): 9.2 min on 32 vCPUs (AMD EPYC).", "Together these used 5.7 vCPU-hours."]}}